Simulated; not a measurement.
{"formula": "CeMoO4Cl", "space_group": "Pc", "property": "the f ion's valence, multiplet and levels, and the gap that they leave", "method": {"name": "the Hubbard-I limit, starting from the crystal as relaxed in r²SCAN+U (U = 1 eV on Ce and 2.7 eV on Mo)", "program": "Elk 10.2.4; Quantum ESPRESSO 7.5 for the free ion's tabulated level and orbital", "run_in": "PBEsol", "as_run": ["Hubbard-I limit, from all-electron PBEsol without spin in Elk, with Ce's 4f electrons held in its core. The model omits their mixing with the bands, and their crystal field. The count is changed on every Ce at once, so a dilute one's levels may differ."], "by_quantity": ["band gap: PBEsol with Hubbard-I f levels; probably, if the other bands' is wider than in PBEsol", "effective moment of the f ion: the free ion's multiplets, at 300 K", "position of the lowest empty 4f level, valence of the f ion: Hubbard-I limit"], "in_general": "All-electron PBEsol holds the f electrons in the core. Half an electron more or fewer gives the energy to gain or lose one. The free ion's multiplets are added, scaled to the lanthanides' measured spectra and ionisation energies (NIST). Mixing, crystal field and relaxation are left out. The loss energy is within 0.4 eV of EuO's and Ce₂O₃'s measured gaps, the gain energy 1 eV under Eu₂O₃'s (arXiv:1203.6771, cond-mat/0503667). Elk gives the crystal's levels, Quantum ESPRESSO the free ion's level and orbital, and TRIQS its multiplets. Our own scripts integrate the orbital's repulsion, add these up and choose the valence.", "caveats": ["PBEsol puts the filled bands too high.", "The f level, and any gap that it sets, moves by about 0.3 eV with the size of the sphere in which the f electrons are held."]}, "notes": ["Hubbard-I limit, from all-electron PBEsol without spin in Elk, with Ce's 4f electrons held in its core. The model omits their mixing with the bands, and their crystal field. The count is changed on every Ce at once, so a dilute one's levels may differ."], "values": {"f_ion's_valence_in_the_Hubbard-I_limit": 3, "energy_to_lift_an_f_electron_into_the_empty_bands_in_the_Hubbard-I_limit_in_eV": 3.7, "energy_to_bring_an_electron_from_the_filled_bands_into_the_f_shell_in_the_Hubbard-I_limit_in_eV": 6.7, "gap_in_the_Hubbard-I_limit_where_it_is_zero_or_a_4f_level_sets_it_in_eV": "3.7 (probably, if the other bands' is wider than in PBEsol)", "PBEsol_gap_of_the_bands_other_than_f_at_the_valence_in_the_Hubbard-I_limit_in_eV": 2.7, "free_f_ion's_effective_moment_at_300_K_in_μB": 2.6}, "structure": {"cell": {"a": 9.585, "b": 5.846, "c": 7.906, "beta": 90.02}, "sites": [["Ce", "2a", 0, 0.053, 0], ["Ce", "2a", 0.419, 0.4463, 0.2489], ["Mo", "2a", 0.5666, 0.0019, 0.0325], ["Mo", "2a", 0.8526, 0.494, 0.7816], ["O", "2a", 0.4745, 0.2686, 0.5256], ["O", "2a", 0.4811, 0.2619, 0.9672], ["O", "2a", 0.5534, 0.0662, 0.2518], ["O", "2a", 0.6733, 0.5079, 0.2438], ["O", "2a", 0.7459, 0.016, 0.4973], ["O", "2a", 0.8649, 0.4318, 0.0013], ["O", "2a", 0.9391, 0.2311, 0.2757], ["O", "2a", 0.9441, 0.2388, 0.7177], ["Cl", "2a", 0.1876, 0.4852, 0.9961], ["Cl", "2a", 0.2316, 0.0113, 0.2487]], "relaxed_in": "r²SCAN+U (U = 1 eV on Ce and 2.7 eV on Mo)", "starting_structure": "a measured one from the Crystallography Open Database"}, "notes_on_the_results": {"notes": ["Ce is trivalent here, with one 4f electron. For each Ce, it would cost 3.7 eV to lift one into the empty bands and 6.7 eV to bring one in from the filled bands.", "With trivalent Ce, the other bands have a gap of 2.7 eV, which PBEsol usually makes 1 to 2 eV too small. PBEsol puts the filled bands too high. With Eu³⁺ filling the cells of 15 hosts, the cost of gaining an electron came out 0.2 to 2 eV under the peak of its charge-transfer absorption in them (Dorenbos, J. Mater. Chem. C 11, 8129, 2023), and least so beside Ti, V or S. Since the other bands' true gap is wider, the smallest is probably that from 4f to the empty bands, here 3.7 eV.", "The cost of lifting an electron can lie well above the absorption edge where the empty bands are another cation's, and in some compounds of Ce and Pr.", "Before rounding, the two costs add up to 10.4 eV. Of that, 2.7 eV is the bands' gap, and −0.7 eV comes from Hund's rules and spin–orbit coupling. The other 8.4 eV is mostly the screened repulsion U between evenly spread 4f electrons, and partly the Fermi level's shift as the other bands fill or empty.", "The free ion's ground multiplet is ²F5/2, with g = 0.86 and a saturated moment of 2.1 μB, and the next lies 275 meV higher. Its effective moment at 300 K is 2.6 μB.", "Leaving the ion in an excited multiplet gives further strong peaks, which cost up to 2.2 eV more in inverse photoemission."], "on_the_method": {"caveats": ["Since the other bands' true gap is wider, the smallest is probably that from 4f to the empty bands, here 3.7 eV."]}}, "run_times": {"this_calculation": ["Elk, PBEsol all-electron ground state with f electrons in the core, 3 runs (28 atoms): 1.8 to 2.1 h each on 16 vCPUs, summing to 5.9 h."]}}